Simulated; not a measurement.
{"property": "formation energy and charge levels of a defect in a 2D semiconductor or insulator", "host": "monolayer HfS₂ (1T)", "formula": "HfS2", "defect": "Cl on a site of S", "symbol": "Cl_S", "series": ["Atoms on a site of S, in monolayer HfS₂, with what is put in changing", "Monolayers with Cl on the site of an anion, with the host changing"], "method": "Plane-wave PAW DFT in our DFT code, on a free-standing monolayer that repeats only in its plane, with no symmetry and no vibrations. r²SCAN+rVV10 made 42 rough relaxations in a cell of 36 sites at one k-point, from different sites, remade bonds, random moves and net spins, and from the lowest neutral shapes among 120 relaxations in the learned potential PET-MAD and in another. r²SCAN+rVV10 relaxed the lowest few at each charge in the main cell of 108 sites at Γ, and HSE06, which has no dispersion here, relaxed the lowest few of those, and each charge's shape at the next. r²SCAN+rVV10 also tried HSE06's lowest. rev-vdW-DF2 relaxed only r²SCAN+rVV10's lowest, or failing that HSE06's. Each of these three functionals has its own lattice, which is held. Forces were brought under 0.025 eV/Å. The charges from −2 to +2 were tried. The screened hybrid is a single point on HSE06's structure. It is r²SCAN with a share of exact exchange that follows the sheet's calculated screening, from 10% at short range to 100% at long range. Spin–orbit coupling is only in the values that name it, which are single points with any moment along the normal. Each listed charge's lowest state in the main cell was tested by our DFT code's search for lower electronic states. A charged cell is corrected to a lone defect by our own form of the dielectric-slab correction (after Komsa and others, Phys. Rev. X 4, 031044), with r²SCAN+rVV10's static polarisabilities and the far atoms' potentials.", "lab_check_and_known_error": "This kind missed its lab check for levels, sites and ionisation energies, and passed it for the type of doping. The levels were measured by tunnelling in Mo and W dichalcogenides on substrates, while these sheets are free, and are themselves uncertain by 0.1 to 0.35 eV. With spin–orbit shifts added, HSE06's one-electron levels missed 21 measured depths by 0.30 eV on average (14% of the gap, against a mark of 10%), mostly by being shallower, and ordered 87% of clearly different pairs rightly. Its charge transition levels missed 12 by 0.29 eV (15%), the screened hybrid's by 0.27 (14%), and both ordered only 55% rightly. HSE06 had the measured type of doping in 24 of 26 cases, and the site, shape or spin in 10 of 14, some of them measured on thicker crystals, and two hosts' ionisation energies missed by 3% on average. Before doubtful measurements were set aside those were 25 of 29, 10 of 15 and, for three hosts, 6%. No formation energy was checked against a measurement. In r²SCAN+rVV10, and mostly in Mo and W dichalcogenides, a cell about twice as large moved formation energies and levels by 0.02 eV on average (under 1% of the mean energy or gap), though a shallow carrier's can move by 0.2. In that functional VASP repeated 49 formation energies to 0.02 eV on average (0.7% of their mean size), and 99 levels to under 0.01 eV (0.3% of the gap). In 59 cases from across this kind, a search with three times the starts found an HSE06 state that was over 0.1 eV lower (4% of a typical gap) at 10 of 195 charges, by up to 0.85 eV, though at none in a Mo or W dichalcogenide.", "definitions": "A defect counts as named while its guests stay near their sites and no other atom leaves its own by most of a bond. Other defects of the same atoms, such as swaps, weren't searched in full. Charge transition levels are thermodynamic, between the lowest shapes and spins found at each charge, and include the weakly screened energy of charging a sheet in vacuum. Of the band gaps, only the screened hybrid's and G₀W₀'s have that energy too, so a level just beyond another method's edge (a negative depth) can be inside a free sheet's gap. The screened hybrid's depths can be a few tenths of an eV too large, as its gap is mostly wider than G₀W₀'s and lacks spin–orbit coupling. A substrate or a dielectric would narrow the gap, and make donors and acceptors shallower. A carrier spreads over the cell if its mean weight on the outer half of the atoms is over 60% of that on all. A charge that is only such a carrier isn't counted, and a method that doesn't hold a charge has no value for its levels. A defect that is positive at mid-gap acts as a donor, and one that is negative as an acceptor, while a neutral one may still be a deep trap. There two charges are given where a level lies within 0.1 eV, and a neutral defect's spread carrier counts as given up. The screening length is 2π times the in-plane polarisability. One-electron levels are Kohn–Sham eigenvalues above that method's valence band, aligned by the far atoms with no charge correction. They're among the ten bands on either side of the last filled one, less those that spread over the cell. Without spin or spin–orbit coupling each holds two electrons. HSE06's solid reservoirs have r²SCAN+rVV10's cells, which are scaled to its own minimum unless they hold layers, chains or molecules. In a limit that is rich in one of the host's elements, the monolayer sets the other's, and no further compound is considered. A method in which the monolayer is unstable against its elements has no such limits. Heights count from the bent sheet, and nearest atoms are in Å from the defect's middle, with z along the normal. Moments are Hirshfeld's. A small v is a vacancy.", "notes": ["At the charge +2, r²SCAN+rVV10 didn't hold a further hole at the defect.", "At the charge -1, r²SCAN+rVV10 didn't hold a further electron at the defect.", "At the charge -2, r²SCAN+rVV10 didn't hold a further electron at the defect."], "host_values": {"lattice_constants_Å": {"HSE06": [3.649], "r²SCAN+rVV10": [3.633], "rev-vdW-DF2": [3.629]}, "bonds_in_HSE06_Å": {"Hf–S": [2.55]}, "band_gap_eV": {"HSE06": 2.18, "screened hybrid": 3.05, "r²SCAN+rVV10": 1.63, "rev-vdW-DF2": 1.22, "r²SCAN+rVV10 with spin–orbit coupling": 1.56, "G₀W₀ from r²SCAN, on HSE06's structure": 3.04}, "valence_band_from_the_vacuum_eV": {"HSE06": -7.06, "screened hybrid": -7.5, "r²SCAN+rVV10": -6.71, "rev-vdW-DF2": -6.52, "r²SCAN+rVV10 with spin–orbit coupling": -6.64}, "static_screening_length_in_r²SCAN+rVV10_Å": 101.8, "carriers_trapped_by_the_perfect_sheet": {"about": "In the same cells and methods, the sheet with no defect was searched for a pair of holes or of electrons that traps itself, from joined atoms and broken bonds, and in HSE06 for a single carrier, from a few distortions. A positive depth means that they are lower trapped than in the band, and a negative one that the state is metastable. No barrier to trapping was calculated, and none of this was checked against a measurement.", "states": [{"carriers": "two holes", "structure_in_HSE06": "Of the host's atoms, these have drawn together: S–S from 3.65 to 2.09 Å. Of the host's atoms, these have drawn apart: Hf–S from 2.55 to 3.66 Å (×2). The sheet bends by 0.2 Å across the cell.", "transition": "(+2/0)", "above_the_valence_band_eV": {"HSE06": -0.27, "screened hybrid": 0.06, "r²SCAN+rVV10": -0.7}}]}, "formation_energy_eV_per_formula_unit": {"HSE06": -5.32, "r²SCAN+rVV10": -5.21, "rev-vdW-DF2": -4.72}}, "formation_energy_when_neutral_eV": {"caution": "Some of these results are doubtful; see the notes after them.", "from Cl₂ gas and α-S": {"HSE06": 0.18, "r²SCAN+rVV10": -0.23, "rev-vdW-DF2": -0.35}, "on the two limits": "They are lower bounds, since a guest's own compounds with the host's elements may form first, which can raise them by several eV.", "Hf-rich, with Cl from Cl₂ gas": {"HSE06": -2.48, "r²SCAN+rVV10": -2.83, "rev-vdW-DF2": -2.7}, "S-rich, with Cl from Cl₂ gas": {"HSE06": 0.18, "r²SCAN+rVV10": -0.23, "rev-vdW-DF2": -0.35}, "notes_on_the_results": {"caution": ["A carrier spreads over the cell, so this value depends on the cell's size. In r²SCAN+rVV10 it moves by +0.09 eV from Γ to the zone's boundary."]}}, "charge_with_the_Fermi_level_at_mid_gap": {"HSE06": "+1", "screened hybrid": "+1", "r²SCAN+rVV10": "+1", "rev-vdW-DF2": "+1"}, "charges_stable_within_the_gap": {"HSE06": [1, 0], "screened hybrid": [1, 0]}, "charge_transition_levels": [{"transition": "(+1/0)", "caution": "Some of these results are doubtful; see the notes after them.", "from_the_vacuum_eV": {"HSE06": -5.15, "screened hybrid": -5.12, "r²SCAN+rVV10": -5.32, "rev-vdW-DF2": -5.52, "r²SCAN+rVV10 with spin–orbit coupling": -5.31}, "above_the_valence_band_eV": {"HSE06": 1.91, "screened hybrid": 2.38, "r²SCAN+rVV10": 1.39, "rev-vdW-DF2": 1.0, "r²SCAN+rVV10 with spin–orbit coupling": 1.33}, "below_the_conduction_band_eV": {"HSE06": 0.27, "screened hybrid": 0.68, "r²SCAN+rVV10": 0.23, "rev-vdW-DF2": 0.23, "r²SCAN+rVV10 with spin–orbit coupling": 0.23}, "notes_on_the_results": {"caution": ["A carrier spreads over the cell, so this is a shallow, band-like level whose depth is mostly set by the cell's size, above all in the screened hybrid. In r²SCAN+rVV10 it moves by +0.07 eV from Γ to the zone's boundary."]}}], "agreement_of_the_methods": "HSE06, r²SCAN+rVV10 and rev-vdW-DF2 disagree on the sign of the formation energy from the elements, and span 0.53 eV, or 151% of the largest. HSE06, screened hybrid, r²SCAN+rVV10 and rev-vdW-DF2 agree on its charge at mid-gap. From the vacuum, the 4 functionals' (+1/0) levels span 0.40 eV, or 18% of HSE06's gap.", "states": [{"charge": 1, "method": "HSE06", "net_spin_μB": 0, "structure": "One Cl lies on a site of S, with 3 Hf at 2.71 Å.", "Bader_charges_e": ["Cl -0.72"], "one_electron_levels_in_the_gap_eV": {"HSE06": [], "r²SCAN+rVV10 with spin–orbit coupling": []}, "charge_correction_eV": 0.47, "nearest_atoms": ["Cl 0.00 0.00 1.36", "Hf 0.00 -2.23 -0.17", "Hf 1.94 1.12 -0.17", "Hf -1.94 1.12 -0.17", "S 0.00 2.09 -1.49", "S 1.81 -1.04 -1.49", "S -1.81 -1.04 -1.49", "S 1.79 -3.13 1.36", "S -1.79 -3.13 1.36", "S -1.82 3.12 1.36", "S 3.61 0.02 1.36", "S -3.61 0.02 1.36", "S 1.82 3.12 1.36"]}, {"charge": 0, "method": "HSE06", "net_spin_μB": 1, "structure": "One Cl lies on a site of S, with 3 Hf at 2.71 Å.", "Bader_charges_e": ["Cl -0.73"], "electrons_spread_over_the_cell": 1, "one_electron_levels_in_the_gap_eV": {"HSE06": [], "r²SCAN+rVV10 with spin–orbit coupling": []}, "nearest_atoms": ["Cl 0.00 0.00 1.38", "Hf 0.00 -2.24 -0.16", "Hf 1.94 1.12 -0.15", "Hf -1.94 1.12 -0.15", "S 0.00 2.09 -1.47", "S 1.81 -1.04 -1.48", "S -1.81 -1.04 -1.48", "S 1.79 -3.13 1.37", "S -1.79 -3.13 1.37", "S -1.82 3.12 1.37", "S 3.61 0.02 1.37", "S 1.82 3.12 1.37", "S -3.62 0.02 1.37"]}], "run_times": ["r²SCAN+rVV10 single point in our DFT code (36 atoms): 14 s on 4 vCPUs (AMD EPYC).", "r²SCAN+rVV10 rough relaxations of the search, up to eight in turn, in our DFT code, 12 runs (36 atoms): 30 to 1,113 s each on 4 vCPUs (AMD EPYC, Intel Xeon).", "relaxations with a learned potential, and not DFT (36 atoms): 6 s on one shared H100.", "relaxations with the learned potential PET-MAD, and not DFT (36 atoms): 59 s on 16 vCPUs (AMD EPYC).", "r²SCAN+rVV10 single point in our DFT code, 4 runs (108 atoms): 43 to 126 s each on 16 vCPUs (AMD EPYC).", "r²SCAN+rVV10 relaxation in our DFT code, 5 runs (108 atoms): 100 to 391 s each on 16 vCPUs (AMD EPYC, Intel Xeon).", "HSE06 single point in our DFT code (108 atoms): 17 s on one H200.", "HSE06 relaxation in our DFT code (108 atoms): 15 s on one H200.", "HSE06 relaxation in our DFT code (108 atoms): 21 s on one H100.", "HSE06 search for a lower electronic state in our DFT code (108 atoms): 46 s on one H100.", "r²SCAN+rVV10 search for a lower electronic state in our DFT code, 2 runs (108 atoms): 215 to 279 s each on 16 vCPUs (AMD EPYC).", "screened hybrid single point in our DFT code (108 atoms): 38 s on one H200.", "screened hybrid single point with a search for a lower electronic state in our DFT code (108 atoms): 1,715 s on 16 vCPUs (AMD EPYC).", "rev-vdW-DF2 single point in our DFT code (108 atoms): 30 s on 16 vCPUs (AMD EPYC).", "rev-vdW-DF2 relaxation with a search for a lower electronic state in our DFT code, 2 runs (108 atoms): 64 to 115 s each on 16 vCPUs (AMD EPYC).", "r²SCAN+rVV10 spin–orbit single point in our DFT code (108 atoms): 22 s on one H100.", "r²SCAN+rVV10 spin–orbit single point with a search for a lower electronic state in our DFT code, 2 runs (108 atoms): 295 to 577 s each on 32 vCPUs (AMD EPYC).", "HSE06 search for a lower electronic state in our DFT code (108 atoms): 37 s on one H200.", "screened hybrid single point with a search for a lower electronic state in our DFT code, in which at least one calculation stopped for want of memory (108 atoms): 2,341 s on 16 vCPUs (AMD EPYC).", "screened hybrid single point with a search for a lower electronic state in our DFT code (108 atoms): 125 s on one H200."]}